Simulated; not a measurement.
{"formula": "TiTeSe4", "space_group": "P2/m", "property": "relaxed structure and formation energy", "method": {"name": "r²SCAN+rVV10", "program": "dft", "known_error": "On layered crystals in our tests, it missed measured formation enthalpies by 0.08 eV per atom and volumes by 1.9% on average. Its competing phases and elements may have used any of our builds. Put on one zero, their energies agreed within 0.13 meV per atom in nine of ten, but about one magnetic run in fifty ended in another state."}, "notes": ["A learned potential took the relaxation's first steps, and DFT finished it. No distortion of lower symmetry was looked for, except any that an order of spins or orbitals brings, so the crystal may be unstable against one.", "The values with spin–orbit coupling rest on a further run, with no atom moved. All the others leave it out.", "The hull is built from a list of measured and predicted phases of these elements, in the same method. Most of those were relaxed by a learned potential and then loosely by DFT, which in a few left the potential's cell as it was.", "In our tests the cohesive energies of 22 transition metals missed by 0.4 eV per atom on average, and a compound carries its elements' errors in proportion.", "A label such as Se1 counts that element's sites, in the structure's order.", "The formation energy is relative to ω-Ti (lower in r²SCAN+rVV10 than its usual form), trigonal Te and trigonal Se.", "Our list of phases has no other structure of this formula, so none was compared."], "caution": "Some of these results are doubtful; see the notes after them.", "values": {"formation_energy_eV_per_atom": -0.632, "energy_above_hull_meV_per_atom": 27, "cohesive_energy_eV_per_atom": 3.67, "band_gap_eV": 0.24, "gap_is_direct": false, "least_direct_gap_eV": 0.29, "density_g_per_cm3": 5.41, "volume_Å3_per_atom": 25.14, "magnetic_order": "none", "formation_energy_with_spin_orbit_eV_per_atom": -0.625, "band_gap_with_spin_orbit_eV": 0.16, "least_direct_gap_with_spin_orbit_eV": 0.24, "dimensions_of_bonding": 2, "is_polar": false, "nearest_neighbours_Å": {"Ti–Se": 2.57, "Te–Se": 2.75}, "neighbours": {"Ti": "6 Se (2 at 2.57 and 4 at 2.60 Å) [TiSe₆ octahedron]", "Te": "6 Se (2 at 2.75 and 4 at 2.76 Å) [TeSe₆ octahedron, angles 85 to 95°]", "Se1": "1 Ti at 2.57 Å and 2 Te at 2.76 Å", "Se2": "2 Ti at 2.60 Å and 1 Te at 2.75 Å"}, "shortest_distances_of_other_pairs_Å": {"Ti–Ti": 3.74}, "lowest_mixture_of_other_formulas": [{"formula": "TeSe2", "space_group": "C2", "share_of_atoms": 0.5, "formation_energy_eV_per_atom": -0.014, "structure_is_from": "the Materials Project"}, {"formula": "TiSe2", "space_group": "P-3m1", "share_of_atoms": 0.5, "formation_energy_eV_per_atom": -1.304, "structure_is_from": "the Materials Project"}], "energy_above_that_mixture_meV_per_atom": 27}, "structure": {"cell": {"a": 6.051, "b": 3.739, "c": 6.671, "beta": 91.21}, "sites": [["Ti", "1a", 0, 0, 0], ["Te", "1f", 0, 0.5, 0.5], ["Se", "2m", 0.2588, 0, 0.3105], ["Se", "2n", 0.246, 0.5, 0.8522]], "relaxed_in": "r²SCAN+rVV10", "before_relaxation": {"source": "a calculated one from the Alexandria database", "space_group": "P2/m", "cell": {"a": 6.594, "b": 3.766, "c": 6.724, "beta": 91.08}, "sites": [["Ti", "1a", 0, 0, 0], ["Te", "1f", 0, 0.5, 0.5], ["Se", "2m", 0.2391, 0, 0.3091], ["Se", "2n", 0.2272, 0.5, 0.852]]}}, "notes_on_the_results": {"notes": ["With a gap as narrow as this crystal's, r²SCAN+rVV10 can put the wrong valley lowest, as it does in Ge.", "Through its 6 Se, Ti shares edges with 2 Ti and 4 Te. Through its 6 Se, Te shares edges with 4 Ti and 2 Te.", "The strongest bonds, judged by their lengths, form layers, and the shortest contact between those is Se–Se at 3.62 Å.", "No moments survive from a start with parallel spins.", "The band gap is indirect, from the zone-boundary point k = (0, 0, 0.5) to the zone-boundary point k = (0, 0.5, 0). The least direct gap lies at the zone-boundary point k = (0, 0, 0.5). Here k is in the reciprocal axes of the conventional cell.", "Spin–orbit coupling changes the gap by at most a third, and on average narrows the direct gaps by under a third of the least one, so the bands are taken not to be inverted by it.", "In r²SCAN+rVV10, a gap as narrow as this crystal's is often half the real one, or less."]}, "run_times": {"relaxation_and_ground_state": ["The learned potential PET-MAD, first guess at the structure, which DFT may not use (6 atoms): 10 s on 4 vCPUs (Intel Xeon).", "r²SCAN+rVV10 single point, 5 runs (6 atoms): from 7 s (80 k-points, light settings) to 16 s (288 k-points) on 4 vCPUs (AMD EPYC), summing to 54 s.", "r²SCAN+rVV10 relaxation, 3 runs (6 atoms): from 9 s (120 k-points, 7 steps) to 15 s (240 k-points, 7 steps) on 16 vCPUs (AMD EPYC), summing to 33 s.", "r²SCAN+rVV10 single point with band energies (6 atoms, 144 k-points, bands at 229 k-points): 8 s on 16 vCPUs (AMD EPYC).", "r²SCAN+rVV10 single point with band energies (6 atoms, 144 k-points, bands at 45 k-points): 10 s on 4 vCPUs (AMD EPYC).", "r²SCAN+rVV10+SOC single point with band energies, 2 runs (6 atoms, 80 k-points): 8 s (bands at 10 k-points) and 9 s (with a search for the band edges over many further k-points) on 16 vCPUs (AMD EPYC).", "Together these used 20 vCPU-minutes."]}}